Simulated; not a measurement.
{"formula": "Ra3MnPaS6", "space_group": "R-3c", "property": "electric field gradients and quadrupole couplings", "method": {"name": "r²SCAN+rVV10", "program": "dft", "known_error": "In our tests on 74 crystals, none a known magnet or with a U, 83 quadrupole couplings lay typically 10% from the measured ones, but small ones can be far off, and in four salts with nearly degenerate d orbitals Fe's Mössbauer splittings were mostly 1.6 to 3 times too large."}, "notes": ["The gradients are for atoms at rest. Vzz is the tensor's principal value of largest size. A coupling is the size of eQVzz/h, for the isotope's tabulated quadrupole moment Q (Stone, IAEA, INDC(NDS)-0833, 2021).", "Spin–orbit coupling is left out, which can move the gradients at and beside Pa. In our tests it moved some heavy elements' by next to nothing, and Bi's in Bi₂Se₃ by over half.", "We haven't compared a gradient at Ra with measurement, so the known error doesn't cover it.", "The gradients are those of the magnetic state, whose order, uneven filling of the orbitals or slight distortion can give a site a gradient or an asymmetry that the structure's symmetry forbids. Where it makes a site's atoms differ, the largest is given. An NQR line leaves out the hyperfine field of that order, which would split it.", "The remaining notes are on the crystal's structure and ground state.", "Nearly all the compounds of Ra from which the hull is built are copies of like elements' compounds, so a missing competing phase is likelier than usual.", "Few compounds of Pa have been made, so a missing competing phase is likelier than usual.", "A partly filled 5f shell has several states in r²SCAN, and a calculation can end in one that is up to 0.1 eV per atom above the lowest, with another gap and another ranking of the magnetic orders.", "r²SCAN puts the filled 5f levels of protactinium too high and the empty ones too low, so the real gap may be much wider than r²SCAN's.", "The ground state's band edges weren't searched for again with spin–orbit coupling, so its gap with that may be too wide. The ground state's two gaps alone don't show whether spin–orbit coupling has inverted the bands.", "With spin–orbit coupling a gap in r²SCAN+rVV10 is usually too narrow, unless the bands are inverted, so it needn't be nearer the real one than the gap without.", "r²SCAN+rVV10 can choose the wrong magnetic order, or give one to a crystal that really has none."], "caution": "The crystal's structure or ground state is in some doubt; see the notes after the results.", "structure": {"cell": {"a": 12.35, "c": 13.813}, "sites": [["Ra", "18e", 0.3795, 0, 0.25], ["Mn", "6b", 0, 0, 0], ["Pa", "6a", 0, 0, 0.25], ["S", "36f", 0.024, 0.1765, 0.3825]], "relaxed_in": "r²SCAN+rVV10", "starting_structure": "a guess, made by putting other elements into another crystal's structure, with its cell estimated from like compounds, by learned potentials and a fit to DFT's volumes"}, "values": {"sites": {"Ra": {"Vzz_1e21_V_per_m2": 13.0, "asymmetry": 0.02}, "Mn": {"Vzz_1e21_V_per_m2": -0.8, "asymmetry": 0.0, "Vzz_axis": "along c", "isotope": "55Mn", "quadrupole_coupling_size_MHz": 6.42, "highest_NQR_line_MHz": 1.93}, "Pa": {"Vzz_1e21_V_per_m2": null}, "S": {"Vzz_1e21_V_per_m2": 1.77, "asymmetry": 0.2, "isotope": "33S", "quadrupole_coupling_size_MHz": 2.97, "highest_NQR_line_MHz": 1.5}}}, "ground_state": {"method": "r²SCAN+rVV10", "program": "dft", "energy_above_hull_meV_per_atom": 0, "magnetic_order": "antiferromagnetic"}, "notes_on_the_results": {"notes": ["In 10²¹ V/m², Vzz comes out as −22.1 (asymmetry 0.00) at Pa. That isn't given as a value, since the f shell may be partly filled, and this calculation can't be relied on for which of its orbitals are filled.", "By Löwdin's projections, Mn's d orbitals hold 5.33 electrons, and dxy + dx²−y² − (dxz + dyz)/2 − dz² is +0.01, with z along the axis of Vzz. These counts move charge from anions to cations, so they compare only between sites with like neighbours, and to about 0.03 electron. A positive imbalance makes Vzz more positive, but uneven p orbitals, which aren't counted, often outweigh it.", "The remaining notes are on the crystal's structure and ground state.", "The ground state's moments on protactinium are the spins alone, without the orbital moments that spin–orbit coupling brings. The real moments on protactinium, and their order, may be quite different, or they may vanish."]}, "run_times": {"this_property": ["r²SCAN+rVV10 single point with electric field gradients (44 atoms, 40 k-points, spin-polarised): 4.1 min on 16 vCPUs (Intel Xeon).", "r²SCAN+rVV10 single point (44 atoms, 40 k-points, spin-polarised): 2.6 min on 16 vCPUs (AMD EPYC).", "Together these used 1.8 vCPU-hours."]}}